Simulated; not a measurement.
{"title": "CCl₄(g) → CCl₃* + Cl*, at two bonded surface atoms (bare Ga and bare As) on GaAs(110)", "sort": "dissociative adsorption", "process": "epitaxy on GaAs from the vapour, or its doping, pretreatment or contamination", "equation": "CCl₄(g) → CCl₃* + Cl*", "surface": "GaAs(110): unreconstructed, and the face of cleavage rather than the usual one of growth. It is clean. The site is two bonded surface atoms (Ga and As), which are bare. In the equation, * marks a group on the surface.", "molecules": ["carbon tetrachloride"], "series": [{"series": "dissociative adsorption, as the reaction changes (crystal: GaAs; face: (110); cover of the other sites: none; at two bonded surface atoms (bare Ga and bare As))", "what_changes": "the reaction", "here": "CCl₄(g) → CCl₃* + Cl*"}, {"series": "dissociative adsorption, as the face changes (reaction: CCl₄(g) → CCl₃* + Cl*; crystal: GaAs; cover of the other sites: none)", "what_changes": "the face", "here": "(110), at two bonded surface atoms (bare Ga and bare As)"}, {"series": "dissociative adsorption, as the crystal changes (reaction: CCl₄(g) → CCl₃* + Cl*; face: (110); cover of the other sites: none; site: two bonded surface atoms)", "what_changes": "the crystal", "here": "GaAs, at two bonded surface atoms (bare Ga and bare As)"}, {"series": "dissociative adsorption, as the site changes (reaction: CCl₄(g) → CCl₃* + Cl*; crystal: GaAs; face: (110); cover of the other sites: none)", "what_changes": "the site", "here": "at two bonded surface atoms (bare Ga and bare As)"}], "method": {"slab": "The slab has 5 atomic layers, and was built at the bulk's r²SCAN+rVV10 lattice constants. Its lowest layer is held, as is the underside's ending of H. The top's reconstruction and cover were chosen, and weren't tested against others. For this record DFT relaxed all but the 24 held atoms of the slab's 72 (Ga₃₀As₃₀H₁₂), in a periodic cell of 11.98 by 11.30 Å at 90° (1.35 nm²) that is 27.5 Å high.", "dft": "Plane-wave PAW DFT in our DFT code, with a cutoff of 510 eV (around which the plane waves fade out), a 2×2 mesh of k-points shifted from Γ by 0.5 and 0.5 of a step, Gaussian smearing of 0.02 eV and a dipole correction. Each gas is one molecule in a box, at the same cutoff. Structures were converged on r²SCAN+rVV10's own forces, to 0.03 eV/Å unless a doubt says otherwise, by our optimiser, in which a learned potential only chooses the next point. Each energy is then a single point with a search for lower electronic states, magnetic ones included. The values in HSE06-D3(BJ), rev-vdW-DF2 and RPBE are such single points on r²SCAN+rVV10's structures, and not those methods' own minima or saddles. RPBE has no dispersion term, so can put a state that dispersion binds, as it does a large adsorbed molecule, far too high.", "search": "Paths were searched with the potential PET-MAD (PET-MAD-S 1.6, learned from r²SCAN without spin), with D3(BJ) added. From 2 choices of reacting atoms it relaxed 94 poses with the bonds half made, tried to climb from 0 of them to saddles, and drove the bonds from 26 other starts, and found 9 paths, repeats included. The choices were of these sorts: CCl₃ goes to the Ga atom and Cl to the As atom; CCl₃ goes to the As atom and Cl to the Ga atom. One of the lowest paths was then tried in DFT. Each saddle has a negative curvature in DFT, and was followed down on both sides. A lower path, or another reaction altogether, may exist. Any barrier between the gas and the path's start wasn't searched for in DFT.", "zero_point_terms": "They are harmonic, from the vibrations of 11 atoms at and around the reacting bonds, with all the others held. Each is for r²SCAN+rVV10's own states, and needn't suit a method whose value is between others.", "warnings": "The optimiser's points go through the program's interface for dynamics, which can warn of a trajectory's energy whenever the search jumps to an unrelated structure. A real change of electronic state at a given structure shows against its single point, and is then listed as a doubt."}, "known_errors": ["This sort of step missed our check against measurements. Against 3 measured activation energies of hydrides' and HCl's sticking on Si(001) and Ge(001), with zero-point terms added and the lowest of our mechanisms for each, r²SCAN+rVV10 was off by 0.33 eV on average (98% of their mean size), and too low in each. On the same structures the error was 0.26 eV (77%) in HSE06-D3(BJ), 0.21 eV (62%) in rev-vdW-DF2, 0.19 eV (57%) in RPBE. An apparent activation energy of sticking is only a rough measure of the saddle's energy from the gas.", "In 94 random steps of this kind, a second search with two to four times the tries found a path more than 0.1 eV lower, or one with no barrier, in 6, where barriers averaged 1.0 eV. Six slower ones hadn't ended, and neither search can find a mechanism that wasn't among its routes.", "On our structures, mostly of non-metals, VASP's single points repeated 133 of r²SCAN+rVV10's barriers to 0.008 eV on average (1% of their mean size), and 159 reaction energies to 0.012 eV (1%). A finer k-mesh moved such values by under 0.01 eV on average (under 1%), and by 0.17 eV at most.", "Energies are electronic ones, extrapolated to no smearing, with no zero-point, thermal or entropy terms and no spin–orbit coupling. They hold for this slab and coverage, and the slab's size wasn't varied for this case."], "reacting_bonds": {"site_and_mechanism": "CCl₃ goes to the As atom and Cl to the Ga atom", "bonds_to_form": ["C73–As2", "Cl74–Ga5"], "bonds_to_break": ["C73–Cl74"]}, "outcome": "One saddle was found on the path.", "values": [{"quantity": "barrier", "definition": "The energy of the saddle less that of the path's start.", "eV": {"r²SCAN+rVV10": 0.43, "HSE06-D3(BJ)": 0.73, "rev-vdW-DF2": 0.4, "RPBE": 0.5}, "agreement": "The slab's 3 methods with dispersion span 0.33 eV, or 77% of r²SCAN+rVV10's value.", "zero_point_term_to_add_eV": {"r²SCAN+rVV10": -0.03}}, {"quantity": "saddle's energy from the gas", "definition": "The energy of the saddle less that of the reactants apart. It's negative where the saddle lies below the gas's level.", "eV": {"r²SCAN+rVV10": -0.02, "HSE06-D3(BJ)": 0.16, "rev-vdW-DF2": 0.02, "RPBE": 0.79}, "agreement": "The slab's 3 methods with dispersion lie on both sides of zero, and span 0.18 eV.", "zero_point_term_to_add_eV": {"r²SCAN+rVV10": -0.02}}, {"quantity": "reverse barrier", "definition": "The energy of the saddle less that of the path's end.", "eV": {"r²SCAN+rVV10": 2.1, "HSE06-D3(BJ)": 2.47, "rev-vdW-DF2": 1.9, "RPBE": 1.58}, "agreement": "The slab's 3 methods with dispersion span 0.57 eV, or 27% of r²SCAN+rVV10's value.", "zero_point_term_to_add_eV": {"r²SCAN+rVV10": -0.03}}, {"quantity": "largest rise", "definition": "Each method's own largest rise from one state to a later one, between the reactants and the products, among the states that it calculated. In r²SCAN+rVV10 it's from the path's start to the saddle.", "eV": {"r²SCAN+rVV10": 0.43, "HSE06-D3(BJ)": 0.73, "rev-vdW-DF2": 0.4, "RPBE": 0.79}, "agreement": "The slab's 3 methods with dispersion span 0.33 eV, or 77% of r²SCAN+rVV10's value.", "zero_point_term_to_add_eV": {"r²SCAN+rVV10": -0.03}}, {"quantity": "adsorption energy", "definition": "The energy of the path's start less that of the reactants apart. It's negative where the gas binds, before it reacts. Only places near the reacting sites were searched.", "eV": {"r²SCAN+rVV10": -0.45, "HSE06-D3(BJ)": -0.57, "rev-vdW-DF2": -0.38, "RPBE": 0.29}, "agreement": "The slab's 3 methods with dispersion agree on the sign, and span 0.19 eV, or 42% of r²SCAN+rVV10's value. RPBE, without dispersion, has the opposite sign to r²SCAN+rVV10.", "zero_point_term_to_add_eV": {"r²SCAN+rVV10": 0.01}}, {"quantity": "reaction energy", "definition": "The energy of the path's end less that of the reactants apart. It's negative where the step releases energy. The product is the minimum in which this path ends, and may not be the lowest.", "eV": {"r²SCAN+rVV10": -2.12, "HSE06-D3(BJ)": -2.3, "rev-vdW-DF2": -1.88, "RPBE": -0.79}, "agreement": "The slab's 3 methods with dispersion agree on the sign, and span 0.42 eV, or 20% of r²SCAN+rVV10's value. RPBE, without dispersion, has the same sign as r²SCAN+rVV10.", "zero_point_term_to_add_eV": {"r²SCAN+rVV10": 0.01}}], "rate_constants": {"about": "log₁₀ of rates in s⁻¹ over one saddle at one site, by harmonic transition-state theory. Each takes its method's energies, and r²SCAN+rVV10's quantum vibrations of the atoms that the zero-point terms cover, with those under 50 cm⁻¹ raised to that. The spread is that of the methods with dispersion. It isn't the whole error, since tunnelling, other paths, anharmonic motion and the other atoms' entropy are left out. None is given where a barrier is too low for the theory, or from a molecule that the method binds by under 3kT. They haven't been checked against measurements, and aren't rates of growth or etching.", "tables": [{"of": "From the gas over the saddle. It's for a free site and an ideal gas at 1 Torr, and holds while adsorbed molecules mostly desorb again. None is given where they would mostly fill the site.", "rates": [{"celsius": 400, "log10_per_second": {"r²SCAN+rVV10": 2.3, "HSE06-D3(BJ)": 0.9, "rev-vdW-DF2": 1.9, "RPBE": -3.8}, "spread_in_decades": 1.4}, {"celsius": 550, "log10_per_second": {"r²SCAN+rVV10": 2.4, "HSE06-D3(BJ)": 1.3, "rev-vdW-DF2": 2.1, "RPBE": -2.5}, "spread_in_decades": 1.1}, {"celsius": 700, "log10_per_second": {"r²SCAN+rVV10": 2.5, "HSE06-D3(BJ)": 1.6, "rev-vdW-DF2": 2.3, "RPBE": -1.7}, "spread_in_decades": 0.9}]}, {"of": "From the path's start over the saddle. The molecule can desorb instead, so this doesn't rank gases by how readily they react.", "rates": [{"celsius": 400, "log10_per_second": {"r²SCAN+rVV10": 9.8, "HSE06-D3(BJ)": 7.6, "rev-vdW-DF2": 10.0, "RPBE": null}, "spread_in_decades": 2.4}, {"celsius": 550, "log10_per_second": {"r²SCAN+rVV10": 10.4, "HSE06-D3(BJ)": 8.6, "rev-vdW-DF2": 10.6, "RPBE": null}, "spread_in_decades": 2.0}, {"celsius": 700, "log10_per_second": {"r²SCAN+rVV10": 10.8, "HSE06-D3(BJ)": 9.3, "rev-vdW-DF2": 10.9, "RPBE": null}, "spread_in_decades": 1.6}]}, {"of": "Backwards from the path's end over the saddle.", "rates": [{"celsius": 400, "log10_per_second": {"r²SCAN+rVV10": -2.2, "HSE06-D3(BJ)": -4.9, "rev-vdW-DF2": -0.7, "RPBE": 1.7}, "spread_in_decades": 4.2}, {"celsius": 550, "log10_per_second": {"r²SCAN+rVV10": 0.7, "HSE06-D3(BJ)": -1.6, "rev-vdW-DF2": 1.9, "RPBE": 3.9}, "spread_in_decades": 3.5}, {"celsius": 700, "log10_per_second": {"r²SCAN+rVV10": 2.7, "HSE06-D3(BJ)": 0.8, "rev-vdW-DF2": 3.7, "RPBE": 5.4}, "spread_in_decades": 2.9}]}]}, "notes": ["Where two minima follow each other on the path, the saddle between them wasn't located. They can differ in conformation or in bonding."], "states": {"about": "All of these are r²SCAN+rVV10's, unless a key names another method. An atom's number is its place in the cell, and a bonded neighbour is any atom within about 1.3 times the sum of the covalent radii, which at a saddle can be a mere contact. Energies count from the surface before the step, with any arriving gas far away. An imaginary wavenumber is from DFT's curvature along a direction that the optimiser's model gave, so its size is a lower limit. Atoms' moments are Hirshfeld's. A slab's gap and edges are those of the whole thin slab at its k-points, surface states and underside included, so they aren't the material's own. Those points omit Γ, so they can overstate even the slab's gap, and serve only to compare states. Where a molecule has no bound empty level, its LUMO is a state of its box. The dipole is the whole cell's, and is positive where its positive end is on top.", "in_order": [{"state": "the surface before the step", "is": "a minimum", "bonded_neighbours_Å": {"As2": "Ga5 2.42, Ga4 2.42, Ga14 2.47", "Ga5": "As17 2.41, As2 2.42, As3 2.42"}, "bader_charges_e": {"As2": -0.63, "Ga5": 0.68}, "gap_eV": {"r²SCAN+rVV10": 1.73, "HSE06-D3(BJ)": 2.11}, "band_edges_from_the_vacuum_eV": {"r²SCAN+rVV10": {"highest_filled": -5.48, "lowest_empty": -3.75}, "HSE06-D3(BJ)": {"highest_filled": -5.66, "lowest_empty": -3.54}}, "dipole_e_Å": -0.12}, {"state": "the arriving gas", "is": "a molecule of CCl₄", "lengths_Å": {"C73–Cl74": 1.77}, "bonded_neighbours_Å": {"C73": "Cl74 1.77, Cl76 1.77, Cl77 1.77, Cl75 1.77", "Cl74": "C73 1.77"}, "bader_charges_e": {"C73": 0.54, "Cl74": -0.13}, "homo_lumo_gap_eV": {"r²SCAN+rVV10": 5.31, "HSE06-D3(BJ)": 6.55}}, {"state": "the path's start", "is": "a minimum", "energy_eV": -0.45, "lengths_Å": {"C73–As2": 4.14, "Cl74–Ga5": 2.98, "C73–Cl74": 1.8}, "bonded_neighbours_Å": {"As2": "Ga4 2.41, Ga5 2.42, Ga14 2.46", "Ga5": "As17 2.42, As2 2.42, As3 2.43", "C73": "Cl75 1.76, Cl76 1.77, Cl77 1.77, Cl74 1.80", "Cl74": "C73 1.80"}, "bader_charges_e": {"As2": -0.62, "Ga5": 0.71, "C73": 0.53, "Cl74": -0.18, "sum over the atoms from the gas": -0.03}, "gap_eV": {"r²SCAN+rVV10": 1.74, "HSE06-D3(BJ)": 2.13}, "dipole_e_Å": 0.09}, {"state": "the saddle", "is": "a saddle", "energy_eV": -0.02, "lengths_Å": {"C73–As2": 4.06, "Cl74–Ga5": 2.35, "C73–Cl74": 2.4}, "angles_deg": {"Cl74–C73–As2": 67, "C73–Cl74–Ga5": 116}, "imaginary_wavenumber_per_cm": 224, "bonded_neighbours_Å": {"As2": "Ga4 2.40, Ga14 2.43, Ga5 2.47", "Ga5": "Cl74 2.35, As3 2.45, As17 2.45, As2 2.47", "C73": "Cl75 1.70, Cl76 1.71, Cl77 1.71", "Cl74": "Ga5 2.35"}, "bader_charges_e": {"As2": -0.63, "Ga5": 0.85, "C73": 0.47, "Cl74": -0.48, "sum over the atoms from the gas": -0.24}, "moments_muB": {"cell": 0.01, "C73": 0.21}, "gap_eV": {"r²SCAN+rVV10": 0.05, "HSE06-D3(BJ)": 0.18}, "dipole_e_Å": 0.24}, {"state": "intermediate 1", "is": "a minimum", "energy_eV": -0.32, "lengths_Å": {"C73–As2": 3.97, "Cl74–Ga5": 2.21, "C73–Cl74": 3.34}}, {"state": "the path's end", "is": "a minimum", "energy_eV": -2.12, "lengths_Å": {"C73–As2": 2.03, "Cl74–Ga5": 2.18, "C73–Cl74": 4.3}, "bonded_neighbours_Å": {"As2": "C73 2.03, Ga4 2.46, Ga14 2.48, Ga5 2.57", "Ga5": "Cl74 2.18, As3 2.42, As17 2.45, As2 2.57", "C73": "Cl77 1.77, Cl76 1.79, Cl75 1.80, As2 2.03", "Cl74": "Ga5 2.18"}, "bader_charges_e": {"As2": -0.2, "Ga5": 0.98, "C73": 0.17, "Cl74": -0.62, "sum over the atoms from the gas": -1.01}, "gap_eV": {"r²SCAN+rVV10": 1.76, "HSE06-D3(BJ)": 2.17}, "dipole_e_Å": -0.28}]}, "structures": {"about": "Positions in Å of the reacting groups and the atoms that hold them, with the vacuum along +z. The slab is periodic in its plane, so two bonded atoms may be printed a cell apart. The minima and saddles are r²SCAN+rVV10's.", "the path's start": "As2 3.98 1.12 15.47; As3 7.99 1.14 15.49; Ga4 2.00 2.33 14.82; Ga5 5.98 2.37 14.89; Ga14 4.00 -0.05 13.32; As17 5.99 4.16 13.27; C73 5.06 3.69 18.55; Cl74 6.12 4.24 17.21; Cl75 5.39 1.99 18.89; Cl76 5.42 4.68 19.96; Cl77 3.37 3.90 18.09", "the saddle": "As2 4.01 1.14 15.45; As3 7.99 1.15 15.51; Ga4 2.01 2.32 14.83; Ga5 6.01 2.54 15.10; Ga14 4.01 -0.03 13.32; As17 5.99 4.15 13.25; C73 4.31 3.76 18.53; Cl74 6.01 4.08 16.87; Cl75 4.58 2.16 19.04; Cl76 4.79 4.98 19.62; Cl77 2.84 4.06 17.72", "the path's end": "As2 4.01 1.38 15.16; As3 8.03 1.12 15.51; Ga4 1.80 2.41 14.84; Ga5 6.21 2.70 15.27; Ga14 4.00 -0.15 13.21; As17 6.00 4.13 13.29; C73 3.89 0.24 16.83; Cl74 6.04 3.96 17.05; Cl75 2.48 -0.88 16.84; Cl76 5.38 -0.74 17.01; Cl77 3.74 1.31 18.22"}, "run_times": ["relaxations with the learned potential PET-MAD and D3(BJ) (72 atoms): 32 s on 8 vCPUs (AMD EPYC).", "search for the step's paths with the learned potential PET-MAD and D3(BJ) (77 atoms): 4,340 s on 16 vCPUs (AMD EPYC).", "r²SCAN+rVV10 relaxation in our DFT code, with the learned potential PET-MAD choosing the steps, 4 runs (72 to 77 atoms): 72 to 176 s each on 16 vCPUs (AMD EPYC, Intel Xeon).", "r²SCAN+rVV10 single point in our DFT code, with a search for lower electronic states, 14 runs (72 to 77 atoms): 143 to 1,133 s each on 16 vCPUs (AMD EPYC, Intel Xeon, Intel Xeon 6975P-C).", "r²SCAN+rVV10 relaxation of a molecule in our DFT code, with the learned potential PET-MAD choosing the steps (5 atoms): 31 s on 8 vCPUs (Intel Xeon).", "r²SCAN+rVV10 single point of a molecule in our DFT code, with a search for lower electronic states (5 atoms): 38 s on 8 vCPUs (Intel Xeon).", "r²SCAN+rVV10 search for saddles and their ends in our DFT code, with the learned potential PET-MAD choosing the steps, 2 runs (77 atoms): 4,069 to 13,023 s each on 16 vCPUs (Intel Xeon).", "rev-vdW-DF2 single point of a molecule in our DFT code, with a search for lower electronic states (5 atoms): 46 s on 8 vCPUs (Intel Xeon).", "RPBE single point of a molecule in our DFT code, with a search for lower electronic states (5 atoms): 25 s on 8 vCPUs (Intel Xeon).", "HSE06-D3(BJ) single point of a molecule in our DFT code, with a search for lower electronic states (5 atoms): 46 s on 8 vCPUs (Intel Xeon).", "rev-vdW-DF2 single point in our DFT code, with a search for lower electronic states (72 atoms): 117 s on 16 vCPUs (AMD EPYC).", "RPBE single point in our DFT code, with a search for lower electronic states (72 atoms): 109 s on 16 vCPUs (AMD EPYC).", "HSE06-D3(BJ) single point in our DFT code, with a search for lower electronic states (72 atoms): 21 s on one H200.", "rev-vdW-DF2 single points on 3 structures in our DFT code, with a search for lower electronic states (77 atoms): 696 s on 16 vCPUs (Intel Xeon 6975P-C).", "RPBE single points on 3 structures in our DFT code, with a search for lower electronic states (77 atoms): 609 s on 16 vCPUs (AMD EPYC 9755).", "HSE06-D3(BJ) single points on 3 structures in our DFT code, with a search for lower electronic states (77 atoms): 109 s on one H100.", "r²SCAN+rVV10 force constants by finite differences in our DFT code, 4 runs (72 to 77 atoms): 669 to 7,279 s each on 16 vCPUs (AMD EPYC, Intel Xeon).", "r²SCAN+rVV10 force constants by finite differences in our DFT code (5 atoms): 193 s on 8 vCPUs (Intel Xeon)."]}